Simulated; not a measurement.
{"step": "AlH(N(CH3)2)* → Al(N(CH3)2)* + H*", "face": "RhAl(110)", "about": "Part of a network of reactions for the thermal atomic layer deposition of RhAl on itself. The slab was cut from the crystal at rev-vdW-DF2's lattice (a = 2.990 Å), and is 6.4 Å thick, with its lowest 50% of atoms held and Al and Rh outermost. In rev-vdW-DF2 it had the lowest surface energy of 8 endings of 5 low-index faces that aren't polar, each in its smallest cell, at chemical potentials midway between those of the film's equilibria with its two neighbouring solids. In rev-vdW-DF2's tests of this slab with Cl, CO and an adatom, a finer k-mesh than the energies' moved an energy of adsorption by up to 0.04 eV (2.3%), a wider cell (where the site was the same) by 0.009 eV (0.5%), and more held layers by 0.06 eV (3.7%), where the percentages are of those energies' mean size.", "method": "Plane-wave PAW DFT in our DFT code. rev-vdW-DF2 made the structures and vibrations, from starts that learned potentials proposed, and r²SCAN+rVV10, optB88-vdW and RPBE are single points on those structures. optB88-vdW is close kin to rev-vdW-DF2, so their agreement shows little, and RPBE has no dispersion, so it binds large fragments too weakly. A star marks what is adsorbed. Each fragment is alone in its cell on a clean face, where a film that grows is crowded and rough. Energies are electronic, with no zero-point energy unless they say so. The slab is Al32Rh32, with its lowest 32 atoms held, in a cell of 1.01 nm² by 25 Å, with a dipole correction. Its k-mesh is 2×2 shifted for structures and 3×3 for energies, which are extrapolated from a Gaussian smearing of 0.2 eV. Each energy had a search for lower electronic states. rev-vdW-DF2's also tested for a magnet, and the other methods have spin only where it found one. Wavenumbers are with the slab held still, so by the reduced mass the stretch of a bond to one of its atoms is too low, by up to about half where that atom is much the lighter. Reactants and products are each at their lowest found, and apart, from runs that aren't among those timed here. Atoms count as bonded within 1.22 times the sum of their covalent radii plus 0.1 Å, and hollows of different stacking aren't told apart.", "search": "The learned potential PET-MAD began 18 scans and 40 guesses with the bonds half made, and refined the lowest, which it also tried at 24 other places. Another learned potential climbed from 32 copies of the lowest tops. DFT tried 1 of the lowest paths, and a lower one may exist. Moves between sites and conformers are taken to be faster than the step. One calculator jumped between all these structures, which is the likely cause of any warning on its trajectory's energy.", "known_errors": ["Against 15 barriers of small molecules on Ru, Rh, Ir and NiAl, derived from measurements (three are those of functionals that match molecular beams, one of them RPBE), the mean absolute error was 0.41 eV (46% of the mean size) in rev-vdW-DF2, 0.50 (55%) in r²SCAN+rVV10, 0.35 (39%) in optB88-vdW and 0.16 (18%) in RPBE. On average rev-vdW-DF2 put the 7 from the gas 0.56 eV (77%) too low, the 5 splittings on the surface 0.29 eV (31%) too low and the 3 recombinations 0.28 eV (22%) too high. In rev-vdW-DF2, 29 differences between them of over 0.2 eV (0.87 on average) were 58% off, and 86% had the right sign. So rev-vdW-DF2 missed our pass mark (0.2 eV and 25%, with differences under 50% off and 85% right in sign). RPBE met it. Trends between faces are barely tested. No measured case had a halogen, a precursor or a large ligand, or was on Mo or a silicide.", "In all 26 whole reactions that were checked against tabulated enthalpies (of metal halides, carbonyls and RuO₄), all four methods put the way from the gaseous precursor to the film too far uphill, by a mean 1.6 to 1.9 eV a molecule (47% to 57% of the mean size). Their spread doesn't show this error, and how it's shared among the steps is unknown.", "A random 162 steps were searched again on PET-MAD alone, about three times as hard and from another seed. In rev-vdW-DF2 its top was over 0.1 eV lower (about 14% of a typical barrier) in 24, and that much higher in 11. Only 10 of the lower ones were converged saddles that lead to the products, and those were at most 0.5 eV lower.", "As a test of the program alone, VASP made r²SCAN+rVV10 single points on the same structures for 1099 steps of smaller fragments without spin. Its barriers differed from our DFT code's by a mean 0.004 eV (0.6% of their mean size), and by at most 0.03."], "outcome": "The top is a saddle that was converged on DFT's forces, with a negative curvature along its mode. DFT relaxations from its two sides gave the structures before and after it. Those could stop at 0.05 eV/Å, so either may be a shelf and no true minimum.", "top_above_the_reactants_eV": {"rev-vdW-DF2": 0.03, "r²SCAN+rVV10": 0.04, "optB88-vdW": 0.04, "RPBE": 0.03, "range": "0.01 eV, of values near zero (0.01 eV without RPBE)"}, "reaction_energy_eV": {"rev-vdW-DF2": -0.1, "r²SCAN+rVV10": -0.08, "optB88-vdW": -0.08, "RPBE": -0.09, "range": "0.02 eV, of values near zero (0.02 eV without RPBE)", "signs": "agree"}, "rates": {"about": "By transition-state theory, at kT/h over the highest in free energy of the top and the two sides, with no tunnelling, diffusion or count of equivalent paths. Where two fragments meet, a constant is per site, and is to be multiplied by both coverages. The adsorbate's atoms vibrate harmonically on a rigid slab, with imaginary modes and those under 50 cm⁻¹ raised to that, which understates the entropy of what is loosely bound.", "°C": [200, 300, 400], "forward": {"rev-vdW-DF2_zero_point_change_to_the_top_eV": -0.04, "rev-vdW-DF2_prefactor_over_the_top_at_300_°C_per_s": "9.9e+12", "log10_rate_constant_per_s": {"rev-vdW-DF2": [13.0, 13.1, 13.1], "r²SCAN+rVV10": [13.0, 13.0, 13.1], "optB88-vdW": [12.9, 13.0, 13.0], "RPBE": [13.0, 13.0, 13.1], "range": [0.1, 0.1, 0.1], "range_without_RPBE": [0.1, 0.1, 0.1]}}, "backward": {"rev-vdW-DF2_zero_point_change_to_the_top_eV": -0.02, "rev-vdW-DF2_prefactor_over_the_top_at_300_°C_per_s": "1.4e+13", "log10_rate_constant_per_s": {"rev-vdW-DF2": [11.9, 12.2, 12.4], "r²SCAN+rVV10": [12.1, 12.3, 12.5], "optB88-vdW": [12.0, 12.3, 12.5], "RPBE": [12.0, 12.3, 12.5], "range": [0.2, 0.1, 0.1], "range_without_RPBE": [0.2, 0.1, 0.1]}}}, "in_rev-vdW-DF2": {"apart": {"AlH(N(CH3)2)*": "Al to 2 Al and 2 Rh; H to 1 Rh", "Al(N(CH3)2)*": "Al to 2 Al and 2 Rh", "H*": "H to 1 Al and 2 Rh"}, "along_the_path": {"before": {"eV_against_the_top_on_the_structures_mesh": -0.03, "parting_Al1–H11_Å": 2.01, "bonded": "Al to 2 Al and 2 Rh; H to 1 Rh"}, "top": {"eV_against_the_top_on_the_structures_mesh": 0.0, "parting_Al1–H11_Å": 2.52, "bonded": "Al to 2 Al and 2 Rh; H to 1 Rh"}, "after": {"eV_against_the_top_on_the_structures_mesh": -0.11, "parting_Al1–H11_Å": 3.19, "bonded": "Al to 2 Al and 2 Rh; H to 2 Rh"}}, "at_the_top": {"bonds_to_the_slab_Å": {"Al1–Rh(s)": [2.41, 2.46], "Al1–Al(s)": [2.88, 2.91], "H11–Rh(s)": [1.65]}, "own_bonds_Å": {"Al1–N6": 1.78, "C2–N6": 1.45, "N6–C7": 1.46}, "bader_charge_e": 0.9, "bader_charges_e": {"Al1": 1.85, "C2": 0.35, "N6": -1.43, "C7": 0.35}, "work_function_eV": {"clean": 5.05, "with_it": 4.49}, "d_band_centre_of_the_bonded_atoms_when_clean_eV": -1.61, "largest_move_of_a_slab_atom_Å": 0.18, "wavenumbers_cm-1": "319i 20 47 51 136 144 176 194 234 236 267 286 381 659 978 1053 1075 1122 1154 1262 1397 1421 1422 1430 1448 1469 1718 2870 2875 2905 2915 2983 2993", "structure_Å": "Al1 0.00 0.00 1.84; C2 0.72 1.03 4.42; H3 0.03 1.61 5.06; H4 1.46 0.54 5.09; H5 1.27 1.74 3.78; N6 0.01 0.06 3.62; C7 -0.73 -0.91 4.42; H8 -1.26 -1.63 3.78; H9 -1.48 -0.41 5.06; H10 -0.05 -1.47 5.09; H11 1.07 2.23 1.34; Al(s) -1.77 1.31 -0.06; Al(s) 1.81 -1.22 -0.05; Rh(s) -0.82 -1.13 -0.12; Rh(s) 0.93 1.31 -0.02"}}, "run_times": ["a search for a fragment's poses with the learned potential PET-MAD (75 atoms): 676 s on 16 vCPUs (Intel Xeon).", "a search for a step's saddles with the learned potential PET-MAD (75 atoms): 358 s on 16 vCPUs (AMD EPYC).", "rev-vdW-DF2 search for a saddle and its ends in our DFT code, with the learned potential PET-MAD choosing the steps (75 atoms): 170 s on 16 vCPUs (AMD EPYC).", "rev-vdW-DF2 relaxation of a slab in our DFT code (64 atoms): 21 s on 16 vCPUs (AMD EPYC).", "rev-vdW-DF2 single point on a slab in our DFT code, with a search for lower electronic states, 3 runs (64 to 75 atoms): 12 to 188 s each on 16 vCPUs (AMD EPYC).", "r²SCAN+rVV10 single point on a slab in our DFT code, with a search for lower electronic states, 2 runs (64 to 75 atoms): 72 to 138 s each on 16 vCPUs (AMD EPYC, Intel Xeon).", "optB88-vdW single point on a slab in our DFT code, with a search for lower electronic states, 2 runs (64 to 75 atoms): 21 to 60 s each on 16 vCPUs (AMD EPYC, Intel Xeon).", "RPBE single point on a slab in our DFT code, with a search for lower electronic states, 2 runs (64 to 75 atoms): 18 to 24 s each on 16 vCPUs (AMD EPYC).", "searches for saddles and their ends with a learned potential, and not DFT (75 atoms): 7 s on one shared H100.", "rev-vdW-DF2 force constants of an adsorbate by finite differences in our DFT code, 2 runs (75 atoms): 306 to 555 s each on 16 vCPUs (AMD EPYC, Intel Xeon)."]}